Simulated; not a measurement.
{"formula": "Hg2P2Se6", "space_group": "C2/c", "property": "point defect", "of": {"defect": "I on Se's site", "site": ["Se", "8f", 0.2142, 0.1096, 0.1583]}, "method": {"name": "DD-RSH-CAM supercell at one k-point, with the atoms held where r²SCAN+rVV10 left them after a search in PBEsol, and corrected for its size", "program": "VASP 6.6.1, with our DFT code for the band gap and the permittivities, and pydefect 0.10.1 for the correction", "known_error": "Seventeen donors' levels were 0.19 eV from measured ones on average, but the six deeper than 0.1 eV were 0.4 off and the worst 1.7."}, "notes": ["VASP then ran DD-RSH-CAM on four of the defect's structures and on the perfect cell, with the atoms held. Those are the states that were stable in r²SCAN or might become so, and the hybrid hasn't tested any other charge. The valence-band top is the perfect cell's highest level, moved by r²SCAN's step from its k-point to the true top, and the gap of 2.1 eV is DD-RSH-CAM's by our DFT code. These values leave out spin–orbit coupling, which narrows the ground state's gap by 0.04 eV. DD-RSH-CAM's share of exact exchange falls from 100% at short range to 12% at long range, which is the inverse of the crystal's electronic permittivity, and is half way between at 0.4 Å.", "Only the nearest neighbours are listed, so longer bonds may be left out.", "The remaining notes are on the crystal's structure and ground state.", "The gap in r²SCAN+rVV10 is typically 20 to 30% too narrow, by our tests."], "structure": {"cell": {"a": 6.572, "b": 11.445, "c": 13.691, "beta": 98.28}, "sites": [["Hg", "8f", 0.1765, 0.0918, 0.4393], ["P", "8f", 0.206, 0.2339, 0.9168], ["Se", "8f", 0.1188, 0.4186, 0.1227], ["Se", "8f", 0.1279, 0.1996, 0.6124], ["Se", "8f", 0.2142, 0.1096, 0.1583]], "relaxed_in": "r²SCAN+rVV10", "starting_structure": "a measured one from the Crystallography Open Database"}, "values": {"host_band_gap_eV": 2.14, "stable_charges": [1, -1], "transition_levels": [{"charges": "+1/-1", "above_valence_band_eV": 1.59, "below_conduction_band_eV": 0.54}]}, "ground_state": {"method": "r²SCAN+rVV10", "program": "our DFT code", "energy_above_hull_meV_per_atom": 0, "magnetic_order": "none"}, "notes_on_the_results": {"notes": ["Charges from +1 to −1 were calculated, in a supercell of 60 atoms whose images lie 11.4 Å apart. There, at one mean-value k-point, away from Γ, VASP relaxed twelve defect structures with PBEsol, and then, with r²SCAN+rVV10, the best at each charge that the defect held. A relaxation stops, often at its first step in the second functional, once it is predicted to gain under 4 meV more in the first or 8 meV in the second, and that gain is counted. One that runs out of steps may have up to 50 meV left. The size correction (after Kumagai and Oba) uses a static permittivity taken as 7.7 to 17.9 by axis. In our DFT code's perturbation theory with r²SCAN a polar vibration is too near zero in frequency to fix the permittivity, and that vibration is taken as real and very soft. Of three sites it is on the one that is lowest at a charge of +1, by 0.25 and 0.28 eV in PBEsol. Its other charges were started only there, and on another site its levels may differ.", "As the Fermi level rises through the gap, the defect's charge goes from +1 to −1. (+1/−1) lies 1.59 eV above the valence-band top and 0.54 eV below the conduction-band bottom. It takes more than one electron at once (negative U), and there the charge 0 lies 0.12 eV higher.", "Counting from the valence-band top, the study from r²SCAN+rVV10's energies, in HSE06's gap of 1.9 eV, has (+1/−1) at 1.32 eV. That puts (+1/−1) 0.58 eV below HSE06's conduction-band bottom.", "At a charge of +1, it has 1 P at 2.44 Å, where Se had 1 P at 2.17 Å, and one Hg atom has moved 0.8 Å away from the defect's site. At a charge of −1, it has 2 Hg at 2.84 to 3.38 Å, 1 P at 3.15 Å and 3 Se at 3.41 to 3.46 Å, where Se had 1 P at 2.17 Å, 1 Hg at 2.73 Å and 1 Se at 3.62 Å, and lies 1.0 Å off the site."]}, "run_times": {"this_property": ["Our DFT code, r²SCAN DFPT permittivity and Born charges with their ground state (20 atoms, 50 k-points, further k-points of its own for the field's response): 5.8 min on 16 vCPUs (Intel Xeon).", "Our DFT code, RPA@r²SCAN dielectric matrix at one q-point with its ground state (20 atoms, 3 k-points, 2,125 empty bands, 100 eV screening cutoff): 2.5 min on 16 vCPUs (Intel Xeon).", "Our DFT code, DD-RSH-CAM single point (20 atoms, 30 k-points): 5.2 min on 32 vCPUs (Intel Xeon).", "Our DFT code, DD-RSH-CAM's screened stand-in single point with band energies (20 atoms, 30 k-points, bands at 4 k-points): 7.0 min on 32 vCPUs (Intel Xeon).", "Our DFT code, r²SCAN single point (20 atoms, 24 k-points): 17 s on 4 vCPUs (AMD EPYC).", "Our DFT code, r²SCAN single point (20 atoms, 105 k-points): 13 s on 16 vCPUs (AMD EPYC).", "Our DFT code, r²SCAN single point with band energies, 3 runs (20 atoms): from 7 s (45 k-points, bands at 4 k-points) to 27 s (24 k-points, bands at 67 k-points) on 16 vCPUs, summing to 53 s.", "Our DFT code, r²SCAN single point with band energies, 2 runs (20 atoms, 24 k-points): 19 s (bands at 5 k-points) and 24 s (bands at 8 k-points) on 4 vCPUs (AMD EPYC).", "Our DFT code, HSE06 single point with band energies (20 atoms, 30 k-points, bands at 4 k-points): 3.0 min on 32 vCPUs (Intel Xeon).", "Our DFT code, r²SCAN DFPT Γ-point phonons, permittivity and Born charges with their ground state (20 atoms, 50 k-points, further k-points of its own for the field's response): 1.8 min on 16 vCPUs (AMD EPYC).", "pydefect, finite-size charge corrections, 32 runs: 2 to 5 s each on 4 vCPUs, summing to 88 s.", "Its runs, timed or not, include those on the perfect crystal, and the semilocal search for the defect's structures."]}}